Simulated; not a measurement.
{"formula": "EuAgSb", "space_group": "P6_3/mmc", "property": "band gap", "method": {"name": "HSE06, without phonons or spin–orbit coupling", "program": "dft", "known_error": "In our tests HSE06 closed several narrow gaps, of up to 0.3 eV, and an optical one of 0.75 eV. A zero can also be false where the real crystal has a lower symmetry."}, "notes": ["The run keeps the crystal's symmetry, so it could miss a gap that needs orbitals or charges to order.", "The remaining notes are on the crystal's structure and ground state.", "r²SCAN puts Eu's filled 4f levels too high, which narrows the gap of a compound of divalent Eu or closes it, and its volume can be 5% too small."], "caution": "The crystal's structure or ground state is in some doubt; see the notes after the results.", "values": {"band_gap_eV": 0.0}, "structure": {"cell": {"a": 4.745, "c": 8.111}, "sites": [["Eu", "2a", 0, 0, 0], ["Ag", "2c", "1/3", "2/3", 0.25], ["Sb", "2d", "1/3", "2/3", 0.75]], "relaxed_in": "r²SCAN+rVV10", "starting_structure": "a measured one from the Crystallography Open Database"}, "ground_state": {"method": "r²SCAN+rVV10", "program": "dft", "energy_above_hull_meV_per_atom": 0, "band_gap_eV": 0.0, "band_gap_with_spin_orbit_eV": 0.0, "magnetic_order": "ferromagnetic"}, "notes_on_the_results": {"notes": ["It isn't counted as a half-metal in HSE06: the minority spin has a gap of 0.43 eV, but the Fermi level lies at or beyond its lower edge.", "The remaining notes are on the crystal's structure and ground state.", "Spin–orbit coupling takes the ground state's density of states at the Fermi level from 0.16 to 0.39 per eV per atom.", "r²SCAN+rVV10 can choose the wrong magnetic order in a metal."]}, "run_times": {"this_property": ["HSE06 single point with band energies, 2 runs (6 atoms, 144 k-points, bands at 3 k-points, spin-polarised): 87 s to 2.4 min each on 16 vCPUs (AMD EPYC).", "PBEsol+U single point, 2 runs (6 atoms, 18 k-points, spin-polarised): 5 to 8 s each on 4 vCPUs (AMD EPYC).", "PBEsol+U search for the lowest filling of the orbitals (6 atoms, 18 k-points, spin-polarised, light settings): 10 s on 4 vCPUs (AMD EPYC).", "Together these used 63 vCPU-minutes."]}}